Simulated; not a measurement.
{"formula": "Sr3CuAg", "space_group": "C2/m", "property": "electric field gradients and quadrupole couplings", "method": {"name": "r²SCAN", "program": "dft", "known_error": "In our tests on 74 crystals, 83 quadrupole couplings of various elements lay typically 10% from the measured ones, and within 25% four times in five, though small ones can be far off."}, "notes": ["The gradients are for atoms at rest. Vzz is the tensor's principal value of largest size. A coupling is the size of eQVzz/h, for the isotope's tabulated quadrupole moment Q (Stone, IAEA, INDC(NDS)-0833, 2021). A site's number counts its element's sites in the structure's order."], "caution": "Some of these results are doubtful; see the notes after them.", "values": {"sites": {"Sr1": {"Vzz_1e21_V_per_m2": 1.86, "asymmetry": 0.36, "isotope": "87Sr", "quadrupole_coupling_size_MHz": 13.7, "highest_NQR_line_MHz": 2.26}, "Sr2": {"Vzz_1e21_V_per_m2": 1.64, "asymmetry": 0.65, "isotope": "87Sr", "quadrupole_coupling_size_MHz": 12.1, "highest_NQR_line_MHz": 1.94}, "Sr3": {"Vzz_1e21_V_per_m2": -2.09, "asymmetry": 0.53, "isotope": "87Sr", "quadrupole_coupling_size_MHz": 15.4, "highest_NQR_line_MHz": 2.51}, "Cu": {"Vzz_1e21_V_per_m2": 3.74, "asymmetry": 0.89, "Vzz_axis": "at 82° to its shortest bond (to Cu)", "isotope": "63Cu", "quadrupole_coupling_size_MHz": 19.9, "highest_NQR_line_MHz": 11.2}, "Ag": {"Vzz_1e21_V_per_m2": -3.86, "asymmetry": 0.12}}}, "structure": {"cell": {"a": 18.156, "b": 4.295, "c": 9.411, "beta": 99.13}, "sites": [["Sr", "4i", 0.0594, 0, 0.3311], ["Sr", "4i", 0.2226, 0, 0.6983], ["Sr", "4i", 0.3951, 0, 0.0445], ["Cu", "4i", 0.2293, 0, 0.0409], ["Ag", "4i", 0.4275, 0, 0.4027]], "relaxed_in": "r²SCAN", "starting_structure": "a calculated one from the Alexandria database"}, "ground_state": {"method": "r²SCAN", "program": "dft", "energy_above_hull_meV_per_atom": 40, "magnetic_order": "none"}, "notes_on_the_results": {"notes": ["By Löwdin's projections, Cu's d orbitals hold 9.79 electrons, and dxy + dx²−y² − (dxz + dyz)/2 − dz² is 0.00, with z along the axis of Vzz. These counts move charge from anions to cations, so they compare only between sites with like neighbours, and to about 0.03 electron. A positive imbalance makes Vzz more positive, but uneven p orbitals, which aren't counted, often outweigh it.", "At Sr1, Sr2, Sr3 and Ag, a coarser mesh of k-points may change the gradient by up to a quarter, or by 0.04 × 10²¹ V/m² where it is small.", "Where the asymmetry is near 1, Vzz's sign and axis say little."]}, "run_times": {"this_property": ["r²SCAN single point with electric field gradients, 2 runs (10 atoms): 23 s (576 k-points) and 44 s (1,250 k-points) on 16 vCPUs (AMD EPYC).", "r²SCAN single point (10 atoms, 270 k-points): 22 s on 16 vCPUs (AMD EPYC).", "Together these used 24 vCPU-minutes."]}}